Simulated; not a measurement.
{"formula": "Na3Sr2PaS6", "space_group": "C2/m", "property": "spin–orbit splittings at the band edges", "method": {"name": "r²SCAN with spin–orbit coupling", "program": "dft", "known_error": "In our tests on 11 semiconductors with no atom heavier than tellurium, r²SCAN's split-off energies were typically 5% under the measured ones (in Carrier and Wei, arXiv:cond-mat/0403409), while its gaps are usually too narrow, and its spin splittings have had only one test against measurement (Sakano et al., arXiv:1205.3005)."}, "notes": ["The bands, and so the gap, were made self-consistent with spin–orbit coupling, with no atom moved.", "The crystal has an inversion, which with time reversal keeps every level twofold, so no band's spins are split.", "Coordinates of k are in the reciprocal axes of the conventional cell.", "The remaining notes are on the crystal's structure and ground state.", "Few compounds of Pa have been made, so a missing competing phase is likelier than usual.", "The gap in r²SCAN+rVV10 is typically 20 to 30% too narrow, by our tests.", "With spin–orbit coupling a gap in r²SCAN+rVV10 is usually too narrow, so it needn't be nearer the real one than the gap without."], "values": {"r²SCAN_gap_without_the_coupling_eV": 2.31, "r²SCAN_gap_with_the_coupling_eV": 2.2, "valence_top_at": "zone-boundary point k = (0, 1, 0.5)", "conduction_bottom_at": "zone-boundary point k = (0, 0, 0.5)", "valence_spin_splitting_meV": 0, "valence_spin_splitting_coefficient_α_eV_Å": 0, "conduction_spin_splitting_meV": 0, "conduction_spin_splitting_coefficient_α_eV_Å": 0}, "structure": {"cell": {"a": 7.204, "b": 12.478, "c": 6.96, "beta": 110.47}, "sites": [["Na", "2a", 0, 0, 0], ["Na", "4g", 0, 0.3328, 0], ["Sr", "4h", 0, 0.1669, 0.5], ["Pa", "2d", 0, 0.5, 0.5], ["S", "4i", 0.2753, 0, 0.7312], ["S", "8j", 0.2314, 0.3481, 0.7383]], "relaxed_in": "r²SCAN+rVV10", "starting_structure": "a calculated one from the Alexandria database"}, "ground_state": {"method": "r²SCAN+rVV10", "program": "dft", "energy_above_hull_meV_per_atom": 0, "magnetic_order": "none"}, "notes_on_the_results": {"notes": ["Without the coupling, neither edge is a threefold level that lies clear of the other bands, so no split-off energy is given."]}, "run_times": {"this_property": ["r²SCAN single point, 2 runs (12 atoms): 6 s (36 k-points) and 19 s (135 k-points) on 4 vCPUs (AMD EPYC).", "r²SCAN single point with band energies (12 atoms, 36 k-points, bands at 66 k-points): 8 s on 16 vCPUs (AMD EPYC).", "r²SCAN single point with band energies (12 atoms, 36 k-points, bands at 14 k-points): 10 s on 4 vCPUs (AMD EPYC).", "r²SCAN+SOC single point with band energies (12 atoms, 36 k-points, with a search for the band edges over many further k-points): 11 s on 16 vCPUs (Intel Xeon).", "Together these used 7.4 vCPU-minutes."]}}